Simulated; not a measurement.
{"reaction": "La(iPr-amd)3 + H2O → La(OH)(iPr-amd)2 + HiPr-amd", "what": "Exchange of iPr-amd in tris(N,N'-diisopropylacetamidinato)lanthanum with H2O, in the gas", "ligands": {"iPr-amd": "N,N'-diisopropylacetamidinato", "OH": "hydroxo"}, "about": "Each species is calculated as one uncharged molecule in vacuum, in its lowest form found, whatever its form in a real solid, liquid or vapour. Molecules are chosen to fill series, and some have never been made.", "series": ["Exchange of iPr-amd in M(iPr-amd)3 with H2O, in the gas", "Exchange of X in LaX3 with H2O, in the gas"], "method": {"program": "The DFT code, in Gaussian basis sets, with all electrons and scalar relativity (X2C).", "structures": "Shapes, conformers and spins were searched with the learned potential OrbMol-v2. The lowest few of each spin were then relaxed in PBE0-D3(BJ), which also gave the harmonic vibrations. That used x2c-TZVPPall on C and H, and the energies' basis on other atoms.", "energies": "Single points on those structures, each with a search for lower electronic states, in x2c-TZVPPall (quadruple zeta from K on) with added diffuse functions, and with no counterpoise correction. Open shells are unrestricted, and so is a singlet where that lowers it. Each species has the spin that is lowest in ωB97M-V, which is the main method. ωB97M(2) is a double hybrid.", "thermal_terms": "An ideal gas at 1 bar, of rigid rotors with PBE0-D3(BJ)'s unscaled harmonic vibrations. The entropy of modes under about 100 cm⁻¹ is damped by Grimme's formula. Only one conformer counts, so entropies and free energies of floppy molecules are rough. All the methods share these terms, and the spin–orbit shift.", "charges_and_bond_orders": "Intrinsic charges and spin populations come from the DFT code's own form of intrinsic atomic orbitals, and bond orders are Wiberg–Mayer indices in similar orbitals.", "spin_orbit_coupling": "Its shift is that of self-consistent two-component PBE0, in a triple-zeta basis with spin–orbit core potentials on heavy atoms. A light degenerate radical has its first-order lowering instead, and a free F, Cl or Br atom has its hydride's shift plus that lowering (an atom's from the DFT code's built-in PBE atom)."}, "check_against_measurements": "This reaction counts as unchecked, as the check had too few cases like it. On 30 measured exchange enthalpies (nearly all the mean, per ligand, of replacing all of a centre's halides, methyls or hydrides with HF or water), ωB97M-V is off by a mean of 5 kJ/mol (11%), and passes the marks that were set beforehand.", "check_of_the_search": "Of 139 random reactions that were searched again, with 2.5 times the effort and other random starts, 0 of 263 species and 2 of 32 saddles came out over 4 kJ/mol lower. The largest fall in a barrier was 41 kJ/mol (13%). The reaction enthalpies moved by a mean of 0.1 kJ/mol (0.04%). That leaves out 1 whose repeat hadn't ended.", "products_less_reactants": {"enthalpy_at_298_K_kJ_per_mol": {"ωB97M-V": 26.9, "PBE0-D3(BJ)": 21.7, "r²SCAN-D4": 17.2, "ωB97M(2)": 26.5}, "agreement": "The 4 values agree on its sign. They span 10 kJ/mol, or 36% of ωB97M-V's.", "its_parts_kJ_per_mol": {"ωB97M-V electronic energy": 25.5, "spin–orbit shift": -0.1, "PBE0-D3(BJ) zero-point energy": 4.0, "heating to 298 K": -2.6}, "PBE0-D3(BJ)_entropy_at_298_K_J_per_mol_K": 77, "ωB97M-V_Gibbs_energy_at_1_bar_kJ_per_mol": {"298 K": 4, "500 K": -13, "700 K": -30}, "D3(BJ)_dispersion's_part_of_PBE0's_value_kJ_per_mol": 45.0}, "barrier": {"path": "One step, in the reactant's spin, in which one molecule of the co-reactant binds to the centre, and passes a hydrogen to the leaving ligand's donor atom. No other mechanism was searched, and one may be faster. Any complex of the two reactants isn't calculated here. Where a Lewis acid meets a base such as NH3 or H2O, the barrier from their complex can be higher by 100 kJ/mol or more.", "search": "It's the lowest found in 48 tries with the learned potential OrbMol-v2, refined in PBE0-D3(BJ). Only the potential's own saddle, which lies close by, was followed downhill to both sides.", "check_against_measurements": "This kind of step is unchecked, as the check had no such case. A check on 9 measured activation energies (of β-hydride elimination from alkyls of B, Al and Ga, and of the decay of SiH4, Si2H6 and GeH4) missed its marks, as only 5 gave a saddle in PBE0. With ωB97M-V added for such saddles, 9 of the same cases give one, and ωB97M-V is off by a mean of 10 kJ/mol (6.3%), and most on Si2H6, whose saddle lies under its products. Its changes between like molecules are 83% off, and too few are clear for a verdict.", "notes": ["The saddle lies below the separate reactants, which first bind to each other.", "In enthalpy the saddle lies below the separate products, so parting those takes more than this barrier."], "from_the_separate_reactants_to_the_saddle_without_tunnelling": {"enthalpy_at_298_K_kJ_per_mol": {"ωB97M-V": -64.3, "PBE0-D3(BJ)": -63.8, "r²SCAN-D4": -73.9, "ωB97M(2)": -61.7}, "agreement": "The 4 values agree on its sign. They span 12 kJ/mol, or 19% of ωB97M-V's.", "its_parts_kJ_per_mol": {"ωB97M-V electronic energy": -59.4, "spin–orbit shift": 0.0, "PBE0-D3(BJ) zero-point energy": 1.3, "heating to 298 K": -6.3}, "PBE0-D3(BJ)_entropy_at_298_K_J_per_mol_K": -173, "ωB97M-V_Gibbs_energy_at_1_bar_kJ_per_mol": {"298 K": -13, "500 K": 22, "700 K": 56}, "D3(BJ)_dispersion's_part_of_PBE0's_value_kJ_per_mol": -17.4}, "saddle_in_PBE0-D3(BJ)": {"imaginary_wavenumber_cm⁻¹": 509, "breaking": [{"bond": "O–H", "length_Å": 1.145, "order": 0.47}, {"bond": "La–N", "length_Å": 3.009, "order": 0.11}], "forming": [{"bond": "N–H", "length_Å": 1.354, "order": 0.37}, {"bond": "La–O", "length_Å": 2.472, "order": 0.41}], "moving_hydrogen's_intrinsic_charge_e": 0.33, "centre's_intrinsic_charge_e": 1.21, "atoms_Å": "La 0.000 0.000 0.000; C -4.303 -1.251 1.278; C -3.461 0.019 1.232; C -3.669 0.742 -0.092; N -2.056 -0.274 1.363; C -1.445 -0.489 2.518; C -2.164 -0.452 3.842; N -0.137 -0.699 2.444; C 0.630 -1.098 3.599; C 2.077 -0.670 3.418; C 0.561 -2.610 3.803; H -3.998 -1.922 0.472; H -5.366 -1.026 1.160; H -4.169 -1.783 2.222; H -3.804 0.693 2.030; H -4.720 0.993 -0.247; H -3.089 1.666 -0.123; H -3.348 0.102 -0.919; H -1.723 0.314 4.484; H -3.222 -0.235 3.727; H -2.064 -1.405 4.362; H 0.255 -0.615 4.513; H 2.690 -0.984 4.265; H 2.486 -1.122 2.511; H 2.156 0.414 3.321; H 0.966 -3.115 2.923; H 1.136 -2.920 4.678; H -0.468 -2.950 3.931; C 0.114 0.978 -3.875; C 0.455 2.215 -3.062; C 1.876 2.673 -3.379; N 0.288 1.922 -1.659; C 0.171 2.876 -0.744; C 0.065 4.340 -1.091; N 0.147 2.465 0.516; C -0.092 3.381 1.607; C -1.581 3.487 1.927; C 0.676 2.914 2.832; H 0.221 1.170 -4.944; H 0.789 0.159 -3.609; H -0.912 0.661 -3.681; H -0.237 3.007 -3.385; H 2.142 3.566 -2.812; H 2.586 1.886 -3.114; H 1.993 2.896 -4.442; H -0.801 4.788 -0.604; H 0.949 4.873 -0.733; H -0.019 4.505 -2.161; H 0.273 4.385 1.356; H -1.761 4.174 2.757; H -1.969 2.503 2.199; H -2.148 3.840 1.063; H 0.342 1.915 3.123; H 1.746 2.864 2.618; H 0.523 3.591 3.675; C -1.448 -3.985 0.553; C -0.008 -4.207 0.117; C 0.073 -5.262 -0.979; N 0.538 -2.942 -0.333; C 1.799 -2.580 -0.141; C 2.835 -3.546 0.373; N 2.103 -1.317 -0.383; C 3.470 -0.843 -0.383; C 4.112 -1.045 -1.751; C 3.469 0.633 -0.012; H -1.889 -4.914 0.921; H -1.497 -3.233 1.341; H -2.048 -3.627 -0.286; H 0.544 -4.568 0.992; H -0.351 -6.212 -0.645; H -0.486 -4.929 -1.857; H 1.106 -5.437 -1.288; H 3.161 -3.256 1.374; H 3.715 -3.527 -0.270; H 2.467 -4.566 0.413; H 4.075 -1.372 0.365; H 4.114 -2.098 -2.038; H 5.143 -0.684 -1.763; H 3.545 -0.498 -2.508; H 2.859 1.206 -0.716; H 4.479 1.047 -0.035; H 3.070 0.787 0.993; O -0.879 -1.493 -1.764; H -0.222 -2.254 -1.218; H -0.674 -1.470 -2.698"}}, "rates": {"method": "Transition-state theory for this one path, with no tunnelling or recrossing, for a free precursor molecule in 100 Pa of the co-reactant. It's capped where the step or its reverse would outrun the collisions of hard spheres 5 Å across. Where the two bind by over about 90 kJ/mol, most of the precursor can be held as their complex, and reacts more slowly than this. It's the forward rate alone, in the high-pressure limit, so a small molecule at a reactor's pressure can be far slower, and a surface far faster. The rates aren't checked against measurements, and an error of 10 kJ/mol changes one 8-fold at 300 °C. The methods share their entropies, whose error can be tenfold too, and isn't in the spread.", "200 °C": "In every method it's at the cap that the reactants' meeting sets, 10^7.0 per s, so the energies don't limit it.", "300 °C": {"log10_of_the_rate_per_s": {"ωB97M-V": 6.9, "PBE0-D3(BJ)": 6.9, "r²SCAN-D4": 6.9, "ωB97M(2)": 6.7}, "spread_across_methods_in_powers_of_ten": 0.2, "at the cap that the reactants' meeting sets": ["r²SCAN-D4"], "in_ωB97M-V": {"set_by": "the saddle", "ΔH_kJ_per_mol": -64, "log10_of_the_prefactor_of_exp(−ΔH/RT)_per_s": 1.1}}, "400 °C": {"log10_of_the_rate_per_s": {"ωB97M-V": 6.1, "PBE0-D3(BJ)": 6.1, "r²SCAN-D4": 6.9, "ωB97M(2)": 5.9}, "spread_across_methods_in_powers_of_ten": 0.9, "in_ωB97M-V": {"set_by": "the saddle", "ΔH_kJ_per_mol": -63, "log10_of_the_prefactor_of_exp(−ΔH/RT)_per_s": 1.2}}}, "species": [{"species": "La(iPr-amd)3", "name": "tris(N,N'-diisopropylacetamidinato)lanthanum", "formula": "C24H51LaN6", "spin": "singlet", "starts_relaxed": {"by the learned potential": 52, "by DFT, until clearly higher": 3}, "in_PBE0-D3(BJ)": {"bonds_to_the_centre": [{"ligand": "iPr-amd", "count": 1, "binds": "by 2 of its 2 possible donor atoms", "distances_Å": {"La–N": [2.498, 2.533]}, "sum_of_those_bonds'_orders": 0.91, "ligand's_intrinsic_charge_e": -0.41}, {"ligand": "iPr-amd", "count": 1, "binds": "by 2 of its 2 possible donor atoms", "distances_Å": {"La–N": [2.487, 2.53]}, "sum_of_those_bonds'_orders": 0.92, "ligand's_intrinsic_charge_e": -0.4}, {"ligand": "iPr-amd", "count": 1, "binds": "by 2 of its 2 possible donor atoms", "distances_Å": {"La–N": [2.516, 2.527]}, "sum_of_those_bonds'_orders": 0.91, "ligand's_intrinsic_charge_e": -0.41}], "angles_degrees": {"N–La–N": [53, 98, 99, 101, 102, 103, 112, 113, 114, 141, 146, 158]}, "centre's_charge_e": {"intrinsic": 1.21, "Bader": 2.18}, "dipole_moment_D": 1.03, "highest_filled_level_eV": -5.43, "orbital_gap_eV": 5.13, "zero_point_energy_kJ_per_mol": 1917.7, "entropy_at_298_K_J_per_mol_K": 1006, "strongest_harmonic_infrared_bands_[cm⁻¹,km/mol]": [[1240, 292], [1458, 276], [1558, 372], [1568, 1246], [3123, 423]], "atoms_Å": "La 0.000 0.000 0.000; C -3.816 -0.031 -0.514; C -3.584 -0.315 0.961; C -4.320 0.712 1.815; N -2.164 -0.290 1.213; C -1.611 -0.805 2.306; C -2.392 -1.608 3.316; N -0.310 -0.600 2.442; C 0.453 -1.222 3.499; C 1.538 -0.261 3.960; C 1.066 -2.537 3.027; H -3.393 0.941 -0.784; H -4.881 -0.017 -0.752; H -3.342 -0.788 -1.141; H -4.010 -1.308 1.171; H -5.393 0.704 1.607; H -4.178 0.521 2.879; H -3.933 1.712 1.601; H -2.403 -1.093 4.279; H -3.420 -1.767 3.004; H -1.925 -2.581 3.474; H -0.184 -1.435 4.367; H 2.132 -0.695 4.768; H 2.212 -0.029 3.133; H 1.101 0.675 4.311; H 1.716 -2.355 2.167; H 1.661 -3.006 3.815; H 0.293 -3.242 2.714; C 1.691 2.992 1.658; C 1.234 3.481 0.292; C 0.304 4.679 0.444; N 0.580 2.388 -0.384; C 0.393 2.346 -1.699; C 0.945 3.388 -2.636; N -0.295 1.307 -2.146; C -0.444 1.044 -3.559; C 0.694 0.169 -4.078; C -1.783 0.365 -3.797; H 2.181 3.788 2.222; H 0.836 2.639 2.241; H 2.398 2.165 1.561; H 2.132 3.808 -0.253; H -0.025 5.051 -0.528; H -0.585 4.386 1.007; H 0.796 5.498 0.975; H 1.552 2.922 -3.413; H 0.128 3.913 -3.135; H 1.555 4.123 -2.119; H -0.445 1.980 -4.132; H 0.571 -0.055 -5.141; H 0.716 -0.774 -3.527; H 1.661 0.656 -3.941; H -1.825 -0.585 -3.258; H -2.603 0.989 -3.439; H -1.938 0.157 -4.858; C -1.555 -3.565 -0.498; C -0.214 -3.539 -1.216; C -0.410 -3.713 -2.718; N 0.461 -2.303 -0.902; C 1.783 -2.178 -0.917; C 2.702 -3.285 -1.366; N 2.258 -1.008 -0.517; C 3.665 -0.690 -0.583; C 3.843 0.711 -1.151; C 4.316 -0.799 0.791; H -2.087 -4.498 -0.692; H -1.418 -3.458 0.579; H -2.187 -2.740 -0.837; H 0.359 -4.400 -0.844; H -0.927 -4.648 -2.945; H -1.005 -2.887 -3.114; H 0.547 -3.714 -3.244; H 3.523 -3.419 -0.662; H 3.140 -3.032 -2.334; H 2.180 -4.232 -1.475; H 4.190 -1.379 -1.256; H 3.415 0.775 -2.153; H 4.899 0.984 -1.206; H 3.331 1.445 -0.525; H 3.847 -0.097 1.485; H 5.383 -0.569 0.746; H 4.196 -1.802 1.204"}}, {"species": "H2O", "name": "water", "formula": "H2O", "smiles": "O", "spin": "singlet"}, {"species": "La(OH)(iPr-amd)2", "name": "bis(N,N'-diisopropylacetamidinato)(hydroxo)lanthanum", "formula": "C16H35LaN4O", "spin": "singlet", "starts_relaxed": {"by the learned potential": 80, "by DFT, until clearly higher": 3}, "in_PBE0-D3(BJ)": {"bonds_to_the_centre": [{"ligand": "OH", "count": 1, "distances_Å": {"La–O": 2.15}, "bond_order": 1.01, "relaxed_force_constant_N_per_m": 235, "ligand's_intrinsic_charge_e": -0.44}, {"ligand": "iPr-amd", "count": 2, "binds": "by 2 of its 2 possible donor atoms", "distances_Å": {"La–N": [2.497, 2.52]}, "sum_of_those_bonds'_orders": 0.92, "ligand's_intrinsic_charge_e": -0.41}], "angles_degrees": {"N–La–N": [53, 103, 104, 118, 138], "N–La–O": [110, 111, 120, 121]}, "centre's_charge_e": {"intrinsic": 1.25, "Bader": 2.2}, "dipole_moment_D": 1.27, "highest_filled_level_eV": -5.5, "orbital_gap_eV": 5.17, "zero_point_energy_kJ_per_mol": 1309.0, "entropy_at_298_K_J_per_mol_K": 805, "strongest_harmonic_infrared_bands_[cm⁻¹,km/mol]": [[521, 208], [1571, 1258], [3040, 180], [3116, 178], [3120, 257]], "atoms_Å": "La 0.000 0.000 0.000; O 1.810 1.001 -0.585; H 2.613 1.436 -0.860; C -3.285 -2.281 -1.900; C -1.854 -2.171 -2.417; C -1.750 -1.070 -3.461; N -0.936 -1.887 -1.341; C -0.348 -2.852 -0.643; C -0.514 -4.300 -1.028; N 0.397 -2.459 0.380; C 1.176 -3.374 1.181; C 0.356 -3.944 2.333; C 2.404 -2.645 1.705; H -3.990 -2.480 -2.712; H -3.378 -3.081 -1.163; H -3.575 -1.347 -1.412; H -1.596 -3.115 -2.914; H -0.731 -0.994 -3.844; H -2.424 -1.253 -4.300; H -2.022 -0.107 -3.021; H -0.038 -4.490 -1.992; H -0.082 -4.975 -0.295; H -1.571 -4.545 -1.135; H 1.541 -4.212 0.573; H -0.005 -3.133 2.971; H 0.951 -4.624 2.948; H -0.517 -4.487 1.966; H 2.111 -1.808 2.345; H 2.997 -2.246 0.881; H 3.034 -3.310 2.298; C -1.764 2.979 -1.916; C -2.639 2.579 -0.737; C -3.965 2.005 -1.223; N -1.920 1.626 0.077; C -2.036 1.596 1.397; C -2.984 2.507 2.137; N -1.242 0.743 2.034; C -1.283 0.563 3.465; C -2.310 -0.495 3.857; C 0.102 0.161 3.949; H -1.536 2.108 -2.537; H -2.266 3.713 -2.549; H -0.820 3.403 -1.572; H -2.849 3.495 -0.170; H -4.603 1.718 -0.385; H -3.787 1.110 -1.823; H -4.508 2.727 -1.838; H -3.855 2.750 1.532; H -3.328 2.057 3.064; H -2.481 3.445 2.388; H -1.541 1.502 3.973; H -2.061 -1.444 3.377; H -3.312 -0.213 3.529; H -2.332 -0.649 4.939; H 0.841 0.918 3.683; H 0.400 -0.786 3.492; H 0.120 0.027 5.033"}}, {"species": "HiPr-amd", "name": "N,N'-diisopropylacetamidine", "formula": "C8H18N2", "smiles": "CC(=NC(C)C)NC(C)C", "spin": "singlet"}], "run_times": ["search over shapes, conformers and spins, with the learned potential OrbMol-v2, 4 runs (3 to 82 atoms): 13 to 1,909 s each on 4 vCPUs (AMD EPYC).", "PBE0-D3(BJ) relaxations and vibrations, in the DFT code (82 atoms): 253 s on one H200.", "single points in four functionals, with PBE0's charges and bond orders, in the DFT code, 2 runs (82 to 85 atoms): 73 to 92 s each on one H200.", "PBE0-D3(BJ) relaxations and vibrations, in the DFT code (3 atoms): 7 s on 4 vCPUs (AMD EPYC).", "single points in four functionals, with PBE0's charges and bond orders, in the DFT code (3 atoms): 13 s on 4 vCPUs (AMD EPYC).", "PBE0-D3(BJ) relaxations and vibrations, in the DFT code (57 atoms): 1,939 s on 32 vCPUs (Intel Xeon).", "single points in four functionals, with PBE0's charges and bond orders, in the DFT code (57 atoms): 357 s on 32 vCPUs (AMD EPYC).", "PBE0-D3(BJ) relaxations and vibrations, in the DFT code (28 atoms): 95 s on 16 vCPUs (AMD EPYC).", "single points in four functionals, with PBE0's charges and bond orders, in the DFT code (28 atoms): 60 s on 16 vCPUs (AMD EPYC).", "PBE0 single points without and with spin–orbit coupling, in the DFT code, 3 runs (57 to 85 atoms): 60 to 194 s each on 32 vCPUs (AMD EPYC, Intel Xeon).", "PBE0 single points without and with spin–orbit coupling, in the DFT code (3 atoms): 3 s on 4 vCPUs (AMD EPYC).", "PBE0 single points without and with spin–orbit coupling, in the DFT code (28 atoms): 14 s on 8 vCPUs (AMD EPYC).", "search for the saddle point, with the learned potential OrbMol-v2 (85 atoms): 9,235 s on 4 vCPUs (AMD EPYC).", "PBE0-D3(BJ) saddle search and vibrations, in the DFT code (85 atoms): 92 s on one H200."]}